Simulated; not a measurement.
{"material": "amorphous In₀.₅Ta₀.₅O₁.₇₁N₀.₁₉ on 4H-SiC", "family": "amorphous insulators on GaN and silicon carbide", "design": {"channel": "4H-SiC", "host": "In", "guest": "Ta", "share": 0.5, "nitrogen": 0.1}, "what": "band alignment of amorphous In₀.₅Ta₀.₅O₁.₇₁N₀.₁₉ on 4H-SiC(0001)", "method": "The line-up is the mean of 10 stacks in r²SCAN, and the insulator's edges are the median of 5 vibrating cells in dielectric-dependent PBE0. All were quenched with the learned potential PET-MAD. The channel's edges are HSE06's, with spin–orbit coupling. The code is our DFT code, but for the channel's lattice and spin–orbit shift and the permittivity, which are VASP's. The interfaces are abrupt, with no interlayer. A stack has a gap if r²SCAN gives it over 0.3 eV at its one k-point. The others are averaged in, and the barriers are unsound if they are the majority. VASP is version 6.6.1, in our patched build r9 for the channel, and its unpatched build for the permittivity. Stacks and cells of the glass are tested by their structures, with limits of our own, and those that fail are left out of the means. A stack fails if no chain of bonds leads through its insulator, if it holds a molecule of N₂, or if it partly crystallised. A cell of the glass fails for either of the last two reasons, and also counts as partly crystallised if neighbouring cations' bond-order vectors q₆ overlap by over 0.5 on average. One with a bond between two anions is also run in r²SCAN on 2×2×2 k-points, and fails unless it has a gap of at least 0.5 eV there. Any that fail several tests are counted under only one. The method's own check against measurements was made without these tests. In 1 of the 10 stacks that count, a cation is bonded to only a few of the film's anions, all on one side, and so may be reduced. The optical permittivity is from r²SCAN in VASP.", "check_against_measurements": {"summary": "Barriers for holes were compared with 18 photoemission values from three groups, mostly of simple oxides on GaN. A change of insulator within one group's values was 0.63 eV off, against 1.03 eV for predicting no change, but among the metal oxides alone it was hardly better than predicting no change. Barriers for electrons failed the same check (1.6 eV off, no better than no change), and oxynitrides, the interface's own dipole and the other properties are unchecked.", "properties": {"barrier for holes": {"bar": "missed, with an error in a change of 0.63 eV, where 0.5 was allowed and predicting no change gives 1.03", "least_change_taken_as_resolved": "0.65 eV"}}, "failed": {"barrier for electrons": "an error in a change of 1.63 eV, against a bar of 0.50 and 1.60 for predicting no change"}}, "known_limit": "Against 12 measured cases on GaN and SiC, ten of this method's conduction edges were within about 0.8 eV, as often high as low. MgO's was about 3 eV too low, and that of an oxide of Al and Ti 1.5 eV too high. So a change in the barrier for electrons between insulators was no better than predicting none.", "caveats": ["By our own rule, a cell is partly crystallised if its cations' strongest Bragg peak is over half a perfect crystal's. Glassy ones have 0.15 to 0.4 of it, and some lie between.", "The hybrid's gaps of these glasses can miss those of real films by about 2 eV either way. Silica's is 9.9 eV against a measured 8.9 (Afanas'ev and Stesmans, 2000), and MgO's barriers on GaN are 2.3 eV for holes and 0.1 for electrons, against a measured 1.2 and 2.8 (Supardan and colleagues, 2019)."], "percent_of_stacks_with_a_gap": 70.0, "channel_gap_ev": 3.137, "values": {"electron_barrier_ev": -0.697, "hole_barrier_ev": 1.706, "insulator_gap_ev": 4.146, "density_g_cm3": 7.228, "optical_permittivity": 4.3}, "standard_errors_of_sampling": {"electron_barrier_ev": 0.125, "hole_barrier_ev": 0.133, "insulator_gap_ev": 0.045, "density_g_cm3": 0.064, "optical_permittivity": 0.039}, "tests_of_the_structures": {"stacks": {"calculated": 10, "passed": 10}, "cells_of_the_glass": {"calculated": 6, "passed": 5, "with_too_small_a_gap": 1}}, "definitions": "The barrier for holes is the channel's valence edge less the insulator's, and that for electrons is the insulator's conduction edge less the channel's. By our own rule, the glass's valence edge passes over one filled level for every 20 anions, which in oxides usually puts it 0.2 to 0.7 eV under the highest, and with nitrogen can put it further. Its conduction edge passes over up to as many empty levels that are spread over fewer than ten atoms.", "run_times": ["r²SCAN and HSE06 on the channel's crystal in our DFT code (8 atoms): 8 s on 16 vCPUs (Intel Xeon).", "melt, quench and vibrations of the glass with PET-MAD, 6 runs (105 atoms): 2,092 to 3,277 s each on 4 vCPUs (AMD EPYC).", "r²SCAN relaxation of the glass in our DFT code, 6 runs (105 atoms): 277 to 630 s each on 16 vCPUs (AMD EPYC, Intel Xeon).", "levels of the glass in our DFT code, once with HSE06 and twice with dielectric-dependent PBE0, 6 runs (105 atoms): 252 to 620 s each on 16 vCPUs (AMD EPYC, Intel Xeon).", "melt and quench of the insulator on the channel with PET-MAD, 10 runs (278 atoms): 960 to 1,869 s each on 16 vCPUs (AMD EPYC, Intel Xeon).", "r²SCAN relaxation of the stack in our DFT code, 10 runs (374 atoms): 170 to 599 s each on 16 vCPUs (AMD EPYC, Intel Xeon).", "r²SCAN bands of the glass on 2×2×2 k-points in our DFT code (105 atoms): 38 s on 16 vCPUs (AMD EPYC)."]}